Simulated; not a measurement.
{"formula": "TaMnCoAl", "space_group": "F-43m", "property": "Seebeck coefficient against doping and temperature", "of": {"carriers": "holes"}, "method": {"name": "Boltzmann equation at a constant relaxation time, on HSE06's bands with spin–orbit coupling, as our own script fitted them to its levels and r²SCAN's", "program": "The DFT code and BoltzTraP2 26.3.1", "known_error": "In our tests on 16 doped crystals with gaps under 1 eV in r²SCAN, it missed 66 measured coefficients by 20 μV/K in the median, and nine in ten by under 70."}, "notes": ["BoltzTraP2 interpolated the bands from 135 k-points that symmetry leaves distinct, and misses further points near the edges by about 2 meV.", "In an intermetallic compound of a transition metal, HSE06 can make the gap far too wide.", "Each mass is that of one parabolic band with as many holes and the same conductivity or Seebeck coefficient. Those are of the holes alone, and count the undoped crystal's own among them.", "While one sign of carrier conducts, the coefficient depends on how the relaxation time changes with energy, and not on its length. The second set of values has scattering in proportion to the density of states, which in doped crystals missed measurements by more, nearly always falling short, and sometimes had the wrong sign.", "Doping only moves the Fermi level in the static crystal's bands, which is crude at 10²¹ per cm³. Phonon drag and polarons are left out, and whether the crystal can be so doped or so heated isn't calculated.", "The remaining notes are on the crystal's structure and ground state.", "r²SCAN puts the magnetic metals Cr, Fe and Co too low in energy beside many of their compounds, so one that has been made can seem unstable, most of all where that element is among its competing phases.", "In an intermetallic compound, boride, carbide or silicide of a transition metal, the gap in r²SCAN can be too wide as well as too narrow."], "values": {"net_doping_per_cm3": [1e+18, 1e+19, 1e+20, 1e+21], "seebeck_coefficient_microvolt_per_K": {"300 K": [492, 298, 132, 66], "600 K": [622, 426, 243, 127], "900 K": [717, 528, 337, 185]}, "seebeck_coefficient_with_scattering_by_density_of_states_microvolt_per_K": {"300 K": [418, 225, 66, -3], "600 K": [521, 324, 138, 12], "900 K": [596, 401, 208, 50]}, "conductivity_over_relaxation_time_1e18_per_ohm_m_s": {"300 K": [0.064, 0.63, 5.8, 34], "600 K": [0.049, 0.49, 4.5, 32], "900 K": [0.036, 0.35, 3.4, 27]}, "undoped_seebeck_coefficient_microvolt_per_K": {"900 K": 383}, "undoped_seebeck_coefficient_with_scattering_by_density_of_states_microvolt_per_K": {"900 K": 683}, "undoped_conductivity_over_relaxation_time_1e18_per_ohm_m_s": {"900 K": 0.005}, "undoped_carriers_of_each_sign_per_cm3": {"900 K": 1e+17}, "fermi_level_below_the_valence_band_top_eV": {"300 K": [-0.08, -0.02, 0.07, 0.22], "600 K": [-0.23, -0.11, 0.02, 0.19], "900 K": [-0.43, -0.25, -0.07, 0.14]}, "conductivity_mass_in_electron_masses": {"300 K": [0.44, 0.45, 0.48, 0.82], "600 K": [0.58, 0.58, 0.62, 0.89], "900 K": [0.8, 0.81, 0.84, 1.1]}, "seebeck_mass_in_electron_masses": {"300 K": [0.99, 1.0, 1.1, 2.3], "600 K": [1.4, 1.4, 1.5, 2.4], "900 K": [2.0, 2.0, 2.1, 2.8]}, "highest_power_factor_over_relaxation_time_1e10_W_per_m_K2_s": {"300 K": 15, "600 K": 51, "900 K": 92}, "doping_at_that_power_factor_per_cm3": {"300 K": 1e+21, "600 K": 1e+21, "900 K": 1e+21}, "seebeck_coefficient_at_that_power_factor_microvolt_per_K": {"300 K": 66, "600 K": 127, "900 K": 185}, "with_a_coefficient_of_at_least_100_microvolt_per_K": {"highest_power_factor_over_relaxation_time_1e10_W_per_m_K2_s": {"300 K": 10}, "doping_at_that_power_factor_per_cm3": {"300 K": 1e+20}, "seebeck_coefficient_at_that_power_factor_microvolt_per_K": {"300 K": 124}}, "gap_of_these_bands_eV": 1.33}, "structure": {"cell": {"a": 5.898}, "sites": [["Ta", "4a", 0, 0, 0], ["Mn", "4c", 0.25, 0.25, 0.25], ["Co", "4d", 0.75, 0.75, 0.75], ["Al", "4b", 0.5, 0.5, 0.5]], "relaxed_in": "r²SCAN", "starting_structure": "a calculated one from the Open Quantum Materials Database"}, "ground_state": {"method": "r²SCAN", "program": "dft", "energy_above_hull_meV_per_atom": 59, "magnetic_order": "none"}, "notes_on_the_results": {"notes": ["The bands are r²SCAN's, corrected by a fit to HSE06's own levels at 78 k-points. Near the edges the fit misses a point that is left out of it by about 16 meV, on average.", "The bands have a gap of 1.33 eV, against a gap of 0.42 eV in r²SCAN with spin–orbit coupling.", "Within 0.3 eV of their top, the valence bands have maxima at X (3 valleys), at Γ (one valley, 0.05 eV lower) and at Γ (one valley, shared by 2 bands, 0.17 eV lower). Valleys with a barrier of under 15 meV between them count as one.", "The undoped values hang on the gap, and the coefficient above all on the assumption that electrons and holes have the same relaxation time. At 300 and 600 K the gap is too wide for the sums to give them.", "The highest power factor is sought among the dopings of 10¹⁷ to 10²¹ per cm³ that give the coefficient the carriers' own sign, and leave the Fermi level within 0.5 eV of the gap. At 300, 600 and 900 K it is still rising at one of those limits. At 300 K its coefficient is under 100 μV/K in size, so the carriers' own conduction of heat would leave a poor thermoelectric."]}, "run_times": {"this_property": ["r²SCAN+SOC single point with band energies, 6 runs (4 atoms, 7×7×7 k-mesh): from 8 s (bands at 10 k-points) to 21 s (bands at 95 k-points) on 4 vCPUs (Intel Xeon), summing to 76 s.", "Gaussian-process model of a hybrid's correction to the bands, 4 runs: 2 to 3 s each on 4 vCPUs (AMD EPYC), summing to 10 s.", "HSE06+SOC single point with band energies, 3 runs (4 atoms, 5×5×5 k-mesh, light settings): from 20 s (bands at 28 k-points) to 47 s (bands at 20 k-points) on 16 vCPUs, summing to 1.7 min.", "BoltzTraP2, band interpolation and Boltzmann transport (4 atoms, 12 bands, 135 irreducible k-points): 20 s on 4 vCPUs (AMD EPYC).", "BoltzTraP2, band interpolation and search for valleys (4 atoms, 12 bands, 135 irreducible k-points): 8 s on 4 vCPUs (AMD EPYC).", "Together these used 35 vCPU-minutes."]}}